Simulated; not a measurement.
{"formula": "Cs2SrYbAs2", "space_group": "P-4m2", "property": "a calculation that gave no result", "of": {"calculation": "an absorption spectrum with spin–orbit coupling", "settings": {"gap": "HSE06", "wavelength": 589, "thickness": 500}}, "method": {"name": "an absorption spectrum with spin–orbit coupling, for the crystal as relaxed in r²SCAN+rVV10", "program": "dft"}, "notes": ["The remaining notes are on the crystal's structure and ground state.", "r²SCAN binds trivalent Yb too weakly, by about 0.6 eV for each Yb atom beyond its usual error, and divalent YbCl₂ by 0.4, in our tests against measurement. It also puts Yb's filled 4f levels too high, which narrows the gap of a compound of divalent Yb or closes it.", "The ground state's two gaps alone don't show whether spin–orbit coupling has inverted the bands."], "caution": "The crystal's structure or ground state is in some doubt; see the notes after the results.", "structure": {"cell": {"a": 5.261, "c": 8.246}, "sites": [["Cs", "2g", 0, 0.5, 0.3763], ["Sr", "1a", 0, 0, 0], ["Yb", "1b", 0.5, 0.5, 0], ["As", "2g", 0, 0.5, 0.8178]], "relaxed_in": "r²SCAN+rVV10", "starting_structure": "a calculated one from the Open Quantum Materials Database"}, "ground_state": {"method": "r²SCAN+rVV10", "program": "dft", "energy_above_hull_meV_per_atom": 30, "magnetic_order": "none"}, "notes_on_the_results": {"notes": ["With spin–orbit coupling r²SCAN's bands have no gap, against 0.09 eV without it, and a metal's spectrum with the coupling hasn't been set up here.", "The remaining notes are on the crystal's structure and ground state.", "In r²SCAN+rVV10, a gap as narrow as this crystal's is often half the real one, or less."]}, "run_times": {"this_calculation": ["r²SCAN single point, 3 runs (6 atoms): from 12 s (36 k-points) to 28 s (384 k-points) on 4 vCPUs (Intel Xeon), summing to 56 s.", "r²SCAN single point with band energies, 2 runs (6 atoms, 192 k-points): 19 s (bands at 27 k-points) and 29 s (bands at 124 k-points) on 4 vCPUs (Intel Xeon).", "r²SCAN+SOC single point with band energies (6 atoms, 128 k-points, with a search for the band edges over many further k-points): 17 s on 16 vCPUs (Intel Xeon).", "Together these used 11 vCPU-minutes."]}}